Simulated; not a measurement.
{"fragment": "SiHCl", "formula": "SiHCl", "face": "CoSi(100)", "about": "Part of a network of reactions for the thermal atomic layer deposition of CoSi on itself. The slab was cut from the crystal at rev-vdW-DF2's lattice (a = 4.419 Å), and is 7.5 Å thick, with its lowest 50% of atoms held and Co and Si outermost. In rev-vdW-DF2 it had the lowest surface energy, by only 1 to 3%, of 29 endings of 6 low-index faces that aren't polar, each in its smallest cell, at chemical potentials midway between those of the film's equilibria with its two neighbouring solids. In rev-vdW-DF2's tests of this slab with Cl, CO and an adatom, a finer k-mesh than the energies' moved an energy of adsorption by up to 0.008 eV (0.5%), a wider cell (where the site was the same) by 0.005 eV (0.3%), and more held layers by 0.01 eV (0.7%), where the percentages are of those energies' mean size. The clean slab has no moment in rev-vdW-DF2, but r²SCAN+rVV10 has a magnetic state that is 20 meV an atom lower, which isn't used.", "method": "Plane-wave PAW DFT. rev-vdW-DF2 made the structures and vibrations, from starts that learned potentials proposed, and r²SCAN+rVV10, optB88-vdW and RPBE are single points on those structures. optB88-vdW is close kin to rev-vdW-DF2, so their agreement shows little, and RPBE has no dispersion, so it binds large fragments too weakly. A star marks what is adsorbed. Each fragment is alone in its cell on a clean face, where a film that grows is crowded and rough. Energies are electronic, with no zero-point energy unless they say so. The slab is Co48Si48, with its lowest 48 atoms held, in a cell of 1.17 nm² by 25 Å, with a dipole correction. Its k-mesh is 2×2 shifted for structures and 3×3 for energies, which are extrapolated from a Gaussian smearing of 0.2 eV. Each energy had a search for lower electronic states. rev-vdW-DF2's also tested for a magnet, and the other methods have spin only where it found one. Free molecules and solids were relaxed in rev-vdW-DF2 too, in cells and meshes of their own, and each method has one cutoff for them and the slab. Atoms count as bonded within 1.22 times the sum of their covalent radii plus 0.1 Å, and hollows of different stacking aren't told apart. Wavenumbers are with the slab held still, so by the reduced mass the stretch of a bond to one of its atoms is too low, by up to about half where that atom is much the lighter.", "search": "The learned potential PET-MAD relaxed 40 starts, which were made by docking it at random sites. It then tried 16 changes to the lowest. Another learned potential relaxed 96 more starts. DFT relaxed 5 of the proposed structures.", "known_errors": ["Against 9 binding energies of H, O and small molecules on Ru, Rh and Ir, derived from measurements, the mean absolute error was 0.33 eV (29% of the mean size) in rev-vdW-DF2, 0.49 (43%) in r²SCAN+rVV10, 0.33 (29%) in optB88-vdW and 0.29 (25%) in RPBE. In rev-vdW-DF2, all of them were too strong. RPBE's error is mostly that of NH₃ and two alkanes, which it binds too weakly or not at all. In rev-vdW-DF2, 7 differences between them of over 0.2 eV (0.61 on average) were 25% off, and 100% had the right sign. So rev-vdW-DF2 missed our pass mark (0.2 eV and 25%, with differences under 50% off and 85% right in sign). Trends between faces are barely tested. No measured case had a halogen, a precursor or a large ligand, or was on Mo or a compound.", "A random 75 early fragments were searched again, about three times as hard and from another seed. In rev-vdW-DF2 that found a state over 0.1 eV lower (3% of a mean formation energy) in 6 of them, by at most 0.8 eV. The larger ones among them had had about 50 to 65 starts on PET-MAD, where later ones have 112."], "first_starts_that_became_something_else_on_PET-MAD": {"SiCl* + H*": 5, "SiH* + Cl*": 1}, "formation_energy_eV": {"reaction": "SiH4(g) + HCl(g) → SiHCl* + 2 H2(g)", "rev-vdW-DF2": -1.8, "r²SCAN+rVV10": -1.97, "optB88-vdW": -1.67, "RPBE": -1.05, "range": "0.92 eV, 57% of their mean size (0.30 eV without RPBE)", "signs": "agree"}, "in_rev-vdW-DF2": {"bonded": "Si to 2 Co and 3 Si; Cl to 1 Co", "bonds_to_the_slab_Å": {"Si1–Co(s)": [2.28, 2.29], "Si1–Si(s)": [2.6, 2.8, 2.88], "Cl3–Co(s)": [2.44]}, "own_bonds_Å": {"Si1–H2": 1.5, "Si1–Cl3": 2.24}, "bader_charge_e": 0.02, "bader_charges_e": {"Si1": 1.28, "H2": -0.6, "Cl3": -0.66}, "work_function_eV": {"clean": 4.79, "with_it": 4.86}, "d_band_centre_of_the_bonded_atoms_when_clean_eV": -1.15, "largest_move_of_a_slab_atom_Å": 0.2, "wavenumbers_cm-1": "84 107 155 206 285 360 426 710 2078", "poses_and_their_eV_above_it_on_the_structures_mesh": [["Si to 2 Co and 3 Si; Cl to 1 Co", 0.0], ["Si to 2 Co and 3 Si; Cl to 1 Co", 0.02], ["Si to 2 Co and 1 Si; H to 1 Co", 0.08], ["Si to 2 Co and 1 Si; H to 1 Co", 0.14], ["Si to 1 Co and 2 Si; Cl to 1 Co", 0.24]], "structure_Å": "Si1 0.00 0.00 1.33; H2 0.98 0.43 2.38; Cl3 -1.84 0.87 2.27; Co(s) -0.25 0.60 -0.86; Si(s) 1.91 -0.36 -0.68; Si(s) -1.87 -1.08 -0.12; Si(s) 1.34 2.19 0.02; Co(s) 0.29 -1.85 0.02; Co(s) -2.74 1.09 0.02"}, "run_times": ["a search for a fragment's poses with the learned potential PET-MAD (99 atoms): 226 s on 16 vCPUs (AMD EPYC).", "relaxations with a learned potential, and not DFT (99 atoms): 5 s on one shared H100.", "rev-vdW-DF2 relaxation of a slab, 6 runs (96 to 99 atoms): 26 to 127 s each on 16 vCPUs (AMD EPYC).", "rev-vdW-DF2 single point on a slab, with a search for lower electronic states, 3 runs (96 to 99 atoms): 18 to 577 s each on 16 vCPUs (AMD EPYC).", "r²SCAN+rVV10 single point on a slab, with a search for lower electronic states, 2 runs (96 to 99 atoms): 173 to 199 s each on 16 vCPUs (AMD EPYC).", "optB88-vdW single point on a slab, with a search for lower electronic states, 2 runs (96 to 99 atoms): 42 to 71 s each on 16 vCPUs (AMD EPYC).", "RPBE single point on a slab, with a search for lower electronic states, 2 runs (96 to 99 atoms): 36 to 80 s each on 16 vCPUs (AMD EPYC).", "rev-vdW-DF2 force constants of an adsorbate by finite differences in the DFT code (99 atoms): 402 s on 16 vCPUs (AMD EPYC)."]}